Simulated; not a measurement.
{"formula": "NbS2", "space_group": "P6_3/mmc", "property": "optical response and colour of a metal", "method": {"name": "r²SCAN+rVV10", "program": "dft", "known_error": "In our tests on 21 metals, its reflectance near 633 nm missed the measured one by 4 percentage points in the median, but by 19 to 28 in copper, TiN and AuAl₂, and in an earlier test by 38 in VN."}, "notes": ["The spectrum is that of independent particles, without local fields or spin–orbit coupling. The free electrons' damping isn't calculated, but taken as 0.1 eV. The transitions between bands are smeared by 0.1 eV, and their lifetimes, which would smooth peaks and dips, are left out.", "A reflectance is a flat surface's at normal incidence, and the colour is that of its mirror reflection in daylight. They and ε are means over polarisations. The film is free-standing and has that mean ε, and the sunlight is AM1.5G. The sphere is far smaller than the wavelength, and a value for a range is a mean over photon energy. The dip is the lowest clear local minimum from 390 to 750 nm, and its place is only rough.", "Local fields would change ε most for light polarised perpendicular to its layers.", "The lowest plasmon is taken as the first energy at which ε₁ rises through zero with an ε₂ under 2, or under 5 if that zero is sharp. The strongest peak of energy loss can lie far higher. Over 8 eV ε₁ often grazes zero, so the plasmon can be many eV wide, and another zero could have counted. Its energy hasn't been tested against measurement.", "The remaining notes are on the crystal's structure and ground state.", "A crystal with this formula and space group has been made, but this one began from another, predicted structure, and needn't have the same arrangement of atoms."], "values": {"unscreened_plasma_energy_of_free_electrons_eV": 4.21, "least_unscreened_plasma_energy_over_polarisations_eV": 2.0, "polarisation_of_plasmon_and_onset": "across c", "lowest_plasmon_eV": 8.37, "interband_onset_eV": null, "reflectance_percent": {"450 nm": 18, "550 nm": 29, "633 nm": 45, "650 nm": 46}, "permittivity_at_633_nm": {"ε1": -0.56, "ε2": 5.0}, "dip_in_reflectance": {"wavelength_nm": 420, "reflectance_percent": 17}, "interband_ε2": {"0.5 eV": 3.6, "0.75 eV": 9.3, "1 eV": 10, "1.25 eV": 8.9, "1.5 eV": 8.6, "2 eV": 4.5, "3 eV": 2.4, "5 eV": 9.1}, "plasmonic_quality_−ε1/ε2_at_633_nm": 0.11, "colour_CIELAB": {"L*": 63, "a*": 11, "b*": 22, "C*": 24}, "sunlight_absorbed_by_an_opaque_piece_percent": 58, "daylight_through_a_10_nm_film_percent": 67, "width_of_hyperbolic_range_eV": 0.1, "absorption_of_a_small_sphere_in_water_um2_per_um3": {"400 to 700 nm": 23, "700 to 1350 nm": 8.0}, "mean_interband_ε2_from_800_to_2500_nm": 8.8}, "structure": {"cell": {"a": 3.374, "c": 12.941}, "sites": [["Nb", "2a", 0, 0, 0], ["S", "4f", "1/3", "2/3", 0.118]], "relaxed_in": "r²SCAN+rVV10", "starting_structure": "a calculated one from the Alexandria database"}, "ground_state": {"method": "r²SCAN+rVV10", "program": "dft", "energy_above_hull_meV_per_atom": 72, "magnetic_order": "none"}, "notes_on_the_results": {"notes": ["The free electrons' plasma energy is 4.21 eV (5.0 across c and 2.0 along c). The plasmon is given for light polarised across c, where the crystal conducts best. That polarisation's ε₁ first rises through zero at 2.35 eV, but with an ε₂ of 3.7 that is too damped to count as a plasmon. With such a loss a zero counts only if its width is under a fifth of its energy, and this one's width is 0.96 eV. The lowest zero that is sharp, or has little loss, is the plasmon at 8.37 eV. By axis, the lowest plasmons are: none under 8 eV (a zero at 2.35 eV is too damped) across c and 0.66 eV along c.", "Up to 8 eV, the mean ε₂ of the transitions between bands has local peaks of 10 at 1.0 eV, 11 at 5.3 eV and 11 at 6.2 eV. For light polarised across c, the ε₂ of the transitions between bands is already over 1 at 0.3 eV, the lowest energy that is looked at, so no onset is given. A clear window, in which it stays under 1 just above the plasmon, is looked for only where the plasmon lies under 5 eV.", "At 633 nm, by axis, ε is −4.4 + 5.7i across c and 7.1 + 3.7i along c. Depending on the polarisation, it reflects 55% across c and 24% along c, a contrast of 31 points.", "Between 0.5 and 5 eV, a small sphere of it in water absorbs with its most prominent peak at 2.14 eV, where its cross-section for each volume is 36 μm² per μm³ and ε is −2.2 + 4.2i for the polarisation that absorbs most. The sphere's plasmon needs ε₁ near −3.5 and a small ε₂.", "From 0.73 eV to 0.83 eV the crystal is hyperbolic: ε₁ is negative for one polarisation and positive for another, and in both larger in size than ε₂. The loss matters least at 0.75 eV, where ε is −25 + 19i across c and 2.1 + 1.6i along c. Its lower end is set by the positive ε₁, and just beyond it ε is 1.5 + 1.7i along c. Its upper end is set by the negative ε₁, and just beyond it ε is −19 + 19i across c.", "The remaining notes are on the crystal's structure and ground state.", "The crystal lies 72 meV per atom above another structure of this formula, one from the Materials Project in space group P6_3/mmc too but with its atoms arranged differently."]}, "run_times": {"this_property": ["r²SCAN+rVV10 single point with independent-particle optics (6 atoms, 676 k-points, 75 bands, k·p interpolation between the k-points): 58 s on 4 vCPUs (Intel Xeon)."]}}